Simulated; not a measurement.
{"formula": "K2UPu2S6", "space_group": "C2/m", "property": "Bader charges", "method": {"name": "r²SCAN+rVV10, with Bader's analysis of the density", "program": "our DFT code", "known_error": "In our tests on over 100 crystals, our DFT code's and VASP's mean charges of an element differed by 0.01 e in the median, and by about 0.3 e at most, in perchlorates, where our DFT code's match a calculation with all the electrons."}, "notes": ["A Bader charge is not an oxidation state: in a salt it's usually smaller, and in an alloy it also counts how the atoms share the space.", "Our own script averages the atoms' charges, and gives any maximum of the density on a bond between two like atoms of a non-metal or metalloid to those atoms.", "The values leave out spin–orbit coupling.", "The remaining notes are on the crystal's structure and ground state.", "A partly filled 5f shell has several states in r²SCAN, and a calculation can end in one that is up to 0.1 eV per atom above the lowest, with another gap and another ranking of the magnetic orders.", "The ground state's moments on uranium and plutonium are the spins alone, without the orbital moments that spin–orbit coupling brings. The real moments on uranium and plutonium, and their order, may be quite different, or they may vanish.", "r²SCAN puts the filled 5f levels of uranium and plutonium too high and the empty ones too low, so the real gap may be much wider than r²SCAN's.", "r²SCAN+rVV10 can choose the wrong magnetic order, or give one to a crystal that really has none."], "caution": "The crystal's structure or ground state is in some doubt; see the notes after the results.", "structure": {"cell": {"a": 7.064, "b": 12.334, "c": 7.683, "beta": 108.01}, "sites": [["K", "4g", 0, 0.1689, 0], ["U", "2c", 0, 0, 0.5], ["Pu", "4h", 0, 0.3336, 0.5], ["S", "4i", 0.2551, 0, 0.3012], ["S", "8j", 0.2284, 0.1647, 0.6989]], "relaxed_in": "r²SCAN+rVV10", "starting_structure": "a calculated one from the Alexandria database"}, "values": {"mean_charges_e": {"K": 0.82, "U": 2.12, "Pu": 1.83, "S": -1.24}, "mean_basin_volumes_Å3": {"K": 22.0, "U": 19.9, "Pu": 20.7, "S": 34.0}}, "ground_state": {"method": "r²SCAN+rVV10", "program": "our DFT code", "energy_above_hull_meV_per_atom": 33, "magnetic_order": "ferromagnetic", "kind_of_order_is_decided_in_this_method": false}, "notes_on_the_results": {"notes": ["The basins leave out 3% of the cell, where the density is under 0.001 electrons per bohr³.", "The remaining notes are on the crystal's structure and ground state.", "The magnetic order is undecided, since the lowest states are too close to rank with confidence.", "The magnetic order is in doubt, since the runs that ranked the orders may have filled the orbitals differently."]}, "run_times": {"this_property": ["Our DFT code, r²SCAN+rVV10 single point with Bader charges (11 atoms, 135 k-points, spin-polarised): 5.3 min on 16 vCPUs (Intel Xeon)."]}}